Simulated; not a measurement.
{"property": "adsorption energy", "adsorbate": "CF2", "adsorbate_name": "difluorocarbene", "adsorbate_formula": "CF2", "surface": "bare C54-TiSi₂(001)", "series": ["Adsorption of CFx on bare C54-TiSi₂(001), changing the number of F", "Adsorption of CF2 on bare silicides and aluminides, changing the compound"], "definition": "The energy of the slab with one adsorbate, less those of the relaxed clean slab and the free adsorbate, so that a negative one means binding. It has no zero-point, thermal or spin–orbit term.", "method": "Plane-wave PAW DFT, with a dipole correction and Gaussian smearing of 0.2 eV, extrapolated to none. r²SCAN+rVV10 relaxed the slabs at a cutoff of 570 eV with a shifted 2×2 mesh, and their energies are single points with a Γ-centred 3×3 mesh. rev-vdW-DF2, vdW-DF2 and optB88-vdW each relaxed the lowest structure and its references again, with no search of its own (so a looser form may be lower in it) and with the slab scaled to its own lattice, at 510 eV (570 for vdW-DF2 and optB88-vdW). The free adsorbate is in a box, at Γ with 0.01 eV of smearing. The DFT code's cutoffs are the middle of a smooth edge, and its single points have its search for lower electronic states. The slab's runs have no spin.", "slab": "The slab was cut from the bulk crystal, with 4 atomic layers. The lowest 2 are held at the bulk's places. Its cell has 32 Ti and 64 Si, and one adsorbate on one side, which is 0.64 per nm².", "search": "The learned potential PET-MAD with D3 and another learned potential proposed poses from 208 starts and 24 further moves. DFT took a few steps in 13 trials, and went on to relax 6. The search was for the whole molecule, and didn't look for its reactions, whose products may lie much lower. Starts were put in contact, so a barrier may lie between the gas and a structure here.", "known_errors": "This sort of face wasn't checked against measurements. On others r²SCAN+rVV10 mostly bound small adsorbates too strongly, with mean errors of 23% for atoms, radicals and CO on bare metals, 31% for other molecules there and 41% on bare conducting compounds. Against the RPA on its own structures, on Cu, Ru, Mo and TiN, r²SCAN+rVV10 bound molecules more strongly by 0.42 eV on average (44%, in 38 cases), and atoms and radicals by 0.45 eV (12%, in 17). rev-vdW-DF2 did so by 21% and 13%. In 70 random cases, two searches that were at least as thorough as this one differed by over 0.05 eV in five (by up to 1.2 eV, or about 50%), and in a sixth only one of them found a minimum with the molecule whole. So a lower structure is missed in a few per cent or more. In 25 cases, 1.3 to 2 times the area moved the energy by 0.02 eV on average (1%), and 0.19 at most. On ten metallic faces two more held layers moved CO's and O's energies by 0.06 eV on average (2%), and by 0.13 at most.", "notes": ["This four-layer slab takes a slight (2×1) distortion, which is calculated and not a measured one.", "The energies here count from a higher, metastable form."], "adsorption_energy_eV": {"r²SCAN+rVV10": -2.81, "rev-vdW-DF2": null, "vdW-DF2": null, "optB88-vdW": null}, "why_null": {"rev-vdW-DF2": "It didn't keep this form in that functional. It is split into CF (bonded to the surface's Si and Ti) and F (bonded to the surface's Ti). Within the adsorbate 1 C–F bond opened.", "vdW-DF2": "The slab doesn't keep its form in that functional, where atoms of the clean one moved by up to 1.1 Å.", "optB88-vdW": "It didn't keep this form in that functional. It is split into CF (bonded to the surface's Si and Ti) and F (bonded to the surface's Ti). Within the adsorbate 1 C–F bond opened. Within the slab 1 Si–Si bond opened."}, "lower_product_from_another_start": {"about": "So in r²SCAN+rVV10 the whole adsorbate is at best metastable. The barrier to this wasn't calculated and may be high, and other products may lie lower.", "binding": "It is split into CF (bonded to the surface's Si and Ti) and F (bonded to the surface's Ti). Within the adsorbate 1 C–F bond opened.", "energy_from_the_same_zero_eV": {"r²SCAN+rVV10": -5.5, "rev-vdW-DF2": -5.24, "vdW-DF2": null, "optB88-vdW": -5.32}, "why_null": {"vdW-DF2": "The slab doesn't keep its form in that functional, where atoms of the clean one moved by up to 1.1 Å."}}, "in_r²SCAN+rVV10": {"geometry": {"about": "A bond here is a distance within 0.4 Å of the sum of two covalent radii, or 0.3 Å with H.", "binding": "Its C is bonded to 2 Si and 2 Ti of the surface; 2 of its F are each bonded to 1 Ti of the surface.", "bonds_to_the_surface": {"adsorbate C (which had bonds to 2 F) to surface Si": {"ang": [1.92, 1.93], "bond_index_ICOBI": [0.78, 0.78]}, "adsorbate F (which had bonds to 1 C) to surface Ti": {"ang": [2.37, 2.39], "bond_index_ICOBI": [0.14, 0.13]}, "adsorbate C (which had bonds to 2 F) to surface Ti": {"ang": [2.72, 2.72], "bond_index_ICOBI": [0.06, 0.06]}}, "height_of_its_lowest_C_over_the_outermost_Si_and_Ti_ang": 1.07, "its_most_changed_bonds_free_and_adsorbed_ang": {"C–F": [[1.305, 1.464], [1.305, 1.458]]}, "angles_free_and_adsorbed_deg": {"at its bonded C": [[104.5], [103.4]]}, "largest_move_in_the_slab_but_for_H_ang": {"Si": 0.32}, "shortest_distance_to_its_periodic_images_ang": 10.36}, "parts_of_the_energy_eV": {"straining_the_slab": 0.45, "straining_the_adsorbate": 0.79, "joining_the_two_in_those_shapes": -4.05}, "rVV10's_term_within_the_whole_eV": -0.2, "bader_charges_e": {"net_on_the_adsorbate's_atoms": -1.74, "at_its_closest_bonds_before_and_after": {"surface Si": [-0.66, 0.12], "adsorbate F (which had bonds to 1 C)": [-0.69, -0.65], "adsorbate C (which had bonds to 2 F)": [1.37, -0.43], "surface Ti": [1.23, 1.29]}}, "dipole_of_the_free_adsorbate_debye": 0.68, "work_function_clean_and_covered_eV": [3.84, 3.95], "d_band_centre_of_the_clean_site_from_the_fermi_level_eV": {"Ti": 0.96}, "vibrations": {"about": "Harmonic and unscaled. The slab is fixed but for atoms bonded to the adsorbate (unless 6.5 or more times as heavy as their partner), so some modes are partly the slab's. The zero-point change is with all of it fixed. The adsorbed list has only modes with over 12% of their kinetic energy on the adsorbate. Modes against the surface are rough, and those under 100 cm⁻¹ aren't listed.", "free_per_cm": [1214, 1086, 669], "adsorbed_per_cm": [765, 736, 658, 515, 399, 379, 342, 282, 274, 244, 183, 177, 165, 136], "change_of_zero_point_energy_on_adsorption_eV": 0.04}, "other_relaxed_structures": [{"binding": "Its C is bonded to 2 Si and 2 Ti of the surface; 2 of its F are each bonded to 1 Ti of the surface.", "closest_bonds": ["adsorbate C (which had bonds to 2 F) to surface Si, 1.94 Å", "adsorbate C (which had bonds to 2 F) to surface Si, 1.94 Å"], "energy_from_the_same_zero_eV": -2.78}], "structure": {"about": "In Å, from the slab's nearest atom, with z along the outward normal.", "cell_ang": [[12.547, 0.0, 0.0], [-1.763, 12.492, 0.0], [0.0, 0.0, 23.0]], "adsorbate": ["C 1.56 0.05 1.12", "F 1.54 -1.10 2.02", "F 1.58 1.19 2.03"], "nearest_atoms_of_the_slab": ["Si 0.00 0.00 0.00", "Si 3.12 0.11 0.00", "Ti 1.11 -2.43 0.12", "Ti 2.01 2.54 0.11", "Si 0.70 -1.03 -2.05", "Si 2.42 1.14 -2.05", "Si 3.88 -2.98 0.02", "Si -0.75 3.09 0.02", "Si -1.60 -1.93 0.14", "Si 4.72 2.04 0.14"]}}, "orbital_levels_from_the_vacuum_eV": {"about": "An empty level within 1.2 eV of the vacuum is left out.", "r²SCAN+rVV10": {"free_adsorbate": {"highest_filled": -7.59, "lowest_empty": -3.33}}}, "runs_below": "They are those on the slab with its adsorbate, and any that ran out of memory. The references' had like inputs, and are left out with their warnings. The first steps were stopped after six on purpose, which the DFT code can call a failure.", "run_times": ["relaxations with a learned potential, and not DFT (99 atoms): 25 s on one shared H100.", "search for poses with the learned potential PET-MAD-S 1.6.0 and D3 (99 atoms): 464 s on 16 vCPUs (Intel Xeon).", "r²SCAN+rVV10 first steps from several poses in the DFT code, 4 runs (99 atoms): 267 to 882 s each on 8 vCPUs (AMD EPYC, Intel Xeon).", "r²SCAN+rVV10 relaxation, 3 runs (99 atoms): 137 to 735 s each on 8 vCPUs (AMD EPYC).", "r²SCAN+rVV10 forces at displaced structures, for vibrations, in the DFT code (99 atoms): 2,117 s on 8 vCPUs (AMD EPYC).", "run in the DFT code that needed more memory, 2 runs: 431 to 457 s each on 8 vCPUs (AMD EPYC).", "r²SCAN+rVV10 single point (99 atoms): 291 s on 16 vCPUs (AMD EPYC).", "r²SCAN+rVV10 single point, 2 runs (99 atoms): 341 to 601 s each on 8 vCPUs (AMD EPYC, Intel Xeon).", "rev-vdW-DF2 relaxation, 2 runs (99 atoms): 245 to 544 s each on 8 vCPUs (Intel Xeon).", "rev-vdW-DF2 single point, 2 runs (99 atoms): 92 to 99 s each on 8 vCPUs (AMD EPYC).", "vdW-DF2 relaxation, 2 runs (99 atoms): 605 to 1,058 s each on 8 vCPUs (Intel Xeon).", "vdW-DF2 single point, 2 runs (99 atoms): 127 to 164 s each on 8 vCPUs (AMD EPYC).", "optB88-vdW relaxation, 2 runs (99 atoms): 411 to 659 s each on 8 vCPUs (Intel Xeon).", "optB88-vdW single point, 2 runs (99 atoms): 96 to 100 s each on 8 vCPUs (AMD EPYC)."]}